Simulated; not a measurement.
{"formula": "K2BaCd2O4", "space_group": "C2/m", "property": "Bader charges", "method": {"name": "r²SCAN, with Bader's analysis of the density", "program": "our DFT code", "known_error": "In our tests on over 100 crystals, our DFT code's and VASP's mean charges of an element differed by 0.01 e in the median, and by about 0.3 e at most, in perchlorates, where our DFT code's match a calculation with all the electrons."}, "notes": ["Sites are numbered by element in the order of the structure's list, and are given only where an element's atoms differ by 0.05 e or more.", "A Bader charge is not an oxidation state: in a salt it's usually smaller, and in an alloy it also counts how the atoms share the space.", "Our own script averages the atoms' charges, and gives any maximum of the density on a bond between two like atoms of a non-metal or metalloid to those atoms.", "The remaining notes are on the crystal's structure and ground state.", "The gap of an oxide of Zn, Cd, In or tetravalent Sn in r²SCAN is often half the real one."], "structure": {"cell": {"a": 12.619, "b": 3.828, "c": 9.259, "beta": 126.92}, "sites": [["K", "4i", 0.1825, 0, 0.789], ["Ba", "2a", 0, 0, 0], ["Cd", "4i", 0.373, 0, 0.6216], ["O", "4i", 0.2224, 0, 0.3381], ["O", "4i", 0.4339, 0, 0.1371]], "relaxed_in": "r²SCAN", "starting_structure": "a calculated one from the Alexandria database"}, "values": {"mean_charges_e": {"K": 0.82, "Ba": 1.51, "Cd": 1.04, "O": -1.31}, "charges_of_unlike_sites_e": {"O1": -1.28, "O2": -1.33}, "mean_basin_volumes_Å3": {"K": 21.0, "Ba": 23.8, "Cd": 21.7, "O": 17.1}}, "ground_state": {"method": "r²SCAN", "program": "our DFT code", "energy_above_hull_meV_per_atom": 16, "magnetic_order": "none"}, "run_times": {"this_property": ["Our DFT code, r²SCAN single point with Bader charges (9 atoms, 225 k-points): 34 s on 4 vCPUs (Intel Xeon)."]}}